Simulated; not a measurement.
{"material": "amorphous P₀.₇Ta₀.₃O₂.₅ on 3C-SiC", "family": "amorphous insulators on silicon, germanium and other cubic channels", "design": {"channel": "3C-SiC", "host": "P", "guest": "Ta", "share": 0.3, "nitrogen": 0}, "what": "one cell of amorphous P₀.₇Ta₀.₃O₂.₅", "formula": "Ta9O75P21", "method": "Quenched from the melt with the learned potential PET-MAD, which also gave the vibrations, and relaxed with its cell in r²SCAN (our DFT code). The gap with vibrations is from one snapshot, so its difference from the gap at rest is noisy. A gap is at Γ. It passes over one filled level for every 20 anions, and up to as many empty ones that are spread over fewer than ten atoms. The optical permittivity is from r²SCAN in VASP.", "check_against_measurements": {"summary": "This method failed its check, against internal photoemission from one group on 12 channels and photoemission from seven groups on silicon. Between channels, a change in the insulator's conduction edge over the channel's valence edge was 0.68 eV off (root mean square), where 0.5 was allowed and predicting no change gives 0.70. A change of insulator was 0.69 eV off for electrons, against 0.64, and 0.87 for holes, against 0.92. Without silica, both were about twice as far off as predicting no change. Against internal photoemission, the conduction edges of insulators other than silica lay 0.5 eV too low on silicon, on average, and 0.5 eV too high on germanium. Barriers for holes were 0.7 eV too high on average, and Al₂O₃'s and HfO₂'s on silicon 0.9 to 2.3 eV too high. Nine of the alloy channels weren't compared, SiGe among them. The channel's gap, which the barrier for electrons subtracts, is unchecked, as are the density, the permittivity and the bonds.", "properties": {}}, "caveats": ["By our own rule, a cell is partly crystallised if its cations' strongest Bragg peak is over half a perfect crystal's. Glassy ones have 0.15 to 0.4 of it, and some lie between.", "The hybrid's gaps of these glasses can miss those of real films by about 2 eV either way. Silica's is 9.9 eV against a measured 8.9 (Afanas'ev and Stesmans, 2000)."], "quench_ps": 14.4, "partly_crystallised": false, "density_g_cm3": 3.327, "optical_permittivity_zz": 2.559, "gap_ev": {"r2scan": 3.882, "hse06": 5.041, "dielectric_dependent_pbe0": 7.203, "dielectric_dependent_pbe0_with_vibrations": 6.574}, "cations": {"P": {"anions_around": 4.0, "median_bond_angstrom": 1.549}, "Ta": {"anions_around": 6.111, "median_bond_angstrom": 2.026}}, "largest_force_left_ev_angstrom": 0.044, "structure_from_learned_potential": {"lattice_angstrom": [[11.97, 0.0, 0.0], [0.0, 11.97, 0.0], [0.0, 0.0, 11.97]], "sites_fractional": [["O", 0.6438, 0.8975, 0.353], ["P", 0.4485, 0.7043, 0.5879], ["Ta", 0.3506, 0.9989, 0.4425], ["O", 0.3615, 0.2233, 0.2872], ["P", 0.5932, 0.4497, 0.0152], ["P", 0.7946, 0.2902, 0.2183], ["O", 0.7609, 0.3389, 0.5629], ["O", 0.4761, 0.0162, 0.3335], ["O", 0.4845, 0.2598, 0.8707], ["O", 0.5783, 0.1486, 0.7134], ["O", 0.0462, 0.1161, 0.6242], ["O", 0.7047, 0.4855, 0.4085], ["O", 0.83, 0.1138, 0.5699], ["Ta", 0.8118, 0.4346, 0.679], ["O", 0.2653, 0.2205, 0.9391], ["O", 0.9088, 0.2993, 0.7038], ["P", 0.0806, 0.4742, 0.7439], ["Ta", 0.906, 0.1459, 0.7172], ["P", 0.6229, 0.1383, 0.1142], ["P", 0.4416, 0.4804, 0.4677], ["O", 0.5335, 0.4062, 0.5123], ["O", 0.4953, 0.4713, 0.9349], ["O", 0.168, 0.0392, 0.968], ["O", 0.1912, 0.2377, 0.5181], ["O", 0.3833, 0.337, 0.0759], ["P", 0.737, 0.6129, 0.904], ["Ta", 0.4429, 0.3559, 0.2229], ["O", 0.9192, 0.3341, 0.992], ["O", 0.4218, 0.245, 0.6103], ["O", 0.0953, 0.3483, 0.1179], ["O", 0.834, 0.8526, 0.0958], ["O", 0.6945, 0.3509, 0.7652], ["O", 0.067, 0.4334, 0.3144], ["O", 0.5508, 0.4541, 0.135], ["O", 0.7869, 0.5347, 0.8236], ["Ta", 0.6803, 0.8305, 0.4953], ["O", 0.5206, 0.6765, 0.6974], ["P", 0.1453, 0.5174, 0.9237], ["Ta", 0.2834, 0.3279, 0.6306], ["O", 0.4712, 0.6018, 0.5036], ["O", 0.153, 0.2398, 0.2835], ["O", 0.6532, 0.6955, 0.8537], ["O", 0.4563, 0.0463, 0.567], ["Ta", 0.6627, 0.3245, 0.4403], ["P", 0.8769, 0.7221, 0.0787], ["O", 0.7022, 0.7696, 0.6589], ["O", 0.6927, 0.5417, 0.6143], ["O", 0.6563, 0.3459, 0.9802], ["O", 0.5946, 0.191, 0.5088], ["P", 0.0454, 0.0783, 0.9587], ["O", 0.7405, 0.1864, 0.1548], ["O", 0.565, 0.3162, 0.3146], ["O", 0.8301, 0.6888, 0.9586], ["O", 0.7831, 0.154, 0.8167], ["O", 0.2444, 0.1392, 0.13], ["P", 0.753, 0.5614, 0.5001], ["O", 0.266, 0.4089, 0.2297], ["P", 0.5148, 0.1544, 0.603], ["Ta", 0.6431, 0.2303, 0.8484], ["O", 0.8581, 0.6433, 0.1675], ["O", 0.015, 0.1192, 0.8458], ["O", 0.4301, 0.4784, 0.3414], ["P", 0.9603, 0.8989, 0.0942], ["O", 0.0089, 0.9538, 0.1902], ["O", 0.8706, 0.527, 0.5355], ["O", 0.0721, 0.5725, 0.0031], ["O", 0.9242, 0.2602, 0.1961], ["O", 0.245, 0.0562, 0.3226], ["O", 0.6232, 0.0248, 0.1818], ["O", 0.5267, 0.2106, 0.1439], ["P", 0.1682, 0.1374, 0.5986], ["O", 0.7816, 0.2633, 0.3434], ["P", 0.281, 0.1115, 0.0036], ["O", 0.5589, 0.8695, 0.7869], ["O", 0.3794, 0.0424, 0.9944], ["O", 0.1471, 0.5767, 0.7975], ["O", 0.8618, 0.974, 0.7051], ["O", 0.525, 0.7925, 0.5274], ["O", 0.332, 0.7222, 0.6133], ["O", 0.505, 0.8492, 0.1975], ["O", 0.3229, 0.3847, 0.768], ["O", 0.7647, 0.4005, 0.1787], ["O", 0.9628, 0.5062, 0.7191], ["P", 0.2541, 0.1629, 0.2573], ["P", 0.8033, 0.9887, 0.5925], ["P", 0.6085, 0.7669, 0.7459], ["O", 0.1391, 0.4162, 0.6489], ["O", 0.9707, 0.9726, 0.9822], ["O", 0.0915, 0.4067, 0.8587], ["O", 0.6388, 0.1223, 0.9892], ["O", 0.3334, 0.8592, 0.4324], ["O", 0.6746, 0.9719, 0.5855], ["O", 0.3319, 0.4433, 0.5239], ["P", 0.1468, 0.3733, 0.2464], ["P", 0.5532, 0.9393, 0.2625], ["O", 0.2249, 0.0339, 0.5512], ["O", 0.0, 0.7757, 0.0567], ["P", 0.9847, 0.289, 0.0831], ["O", 0.738, 0.6834, 0.4574], ["Ta", 0.3721, 0.3546, 0.9215], ["O", 0.2624, 0.4841, 0.9567], ["O", 0.8364, 0.898, 0.5052], ["O", 0.2265, 0.1855, 0.7046], ["O", 0.6754, 0.5563, 0.0039], ["O", 0.0273, 0.162, 0.0543]]}, "structure_after_r2scan": {"lattice_angstrom": [[12.059, -0.469, 0.086], [-0.469, 12.115, 0.266], [0.086, 0.266, 11.91]], "sites_fractional": [["O", 0.6348, 0.9068, 0.3543], ["P", 0.4502, 0.6883, 0.5824], ["Ta", 0.3372, 0.0012, 0.4602], ["O", 0.3598, 0.2174, 0.2908], ["P", 0.6025, 0.4491, 0.0117], ["P", 0.7919, 0.2859, 0.2182], ["O", 0.7704, 0.3522, 0.5551], ["O", 0.4668, 0.0151, 0.3501], ["O", 0.4825, 0.2691, 0.8693], ["O", 0.5689, 0.1533, 0.7209], ["O", 0.0351, 0.1188, 0.6302], ["O", 0.7113, 0.4984, 0.4052], ["O", 0.819, 0.128, 0.5745], ["Ta", 0.8218, 0.4418, 0.6706], ["O", 0.2613, 0.2292, 0.9441], ["O", 0.9072, 0.306, 0.7018], ["P", 0.0927, 0.4746, 0.7341], ["Ta", 0.8957, 0.1543, 0.7227], ["P", 0.6102, 0.1396, 0.1186], ["P", 0.4505, 0.4792, 0.4594], ["O", 0.5367, 0.4078, 0.508], ["O", 0.5082, 0.4752, 0.9314], ["O", 0.1551, 0.0475, 0.9682], ["O", 0.1917, 0.2361, 0.5186], ["O", 0.3878, 0.3389, 0.0752], ["P", 0.7508, 0.6149, 0.8919], ["Ta", 0.4453, 0.3548, 0.2217], ["O", 0.9276, 0.3292, 0.9922], ["O", 0.4186, 0.2478, 0.6155], ["O", 0.0984, 0.3464, 0.1228], ["O", 0.8523, 0.8231, 0.1147], ["O", 0.7021, 0.3567, 0.7642], ["O", 0.0777, 0.4075, 0.3255], ["O", 0.5619, 0.4534, 0.1324], ["O", 0.8065, 0.548, 0.8115], ["Ta", 0.6775, 0.8372, 0.4944], ["O", 0.5185, 0.6626, 0.6943], ["P", 0.1607, 0.5209, 0.9111], ["Ta", 0.2842, 0.3279, 0.6305], ["O", 0.4854, 0.5998, 0.4929], ["O", 0.1526, 0.2229, 0.2794], ["O", 0.6585, 0.6822, 0.8445], ["O", 0.4451, 0.0531, 0.5787], ["Ta", 0.6646, 0.3353, 0.4375], ["P", 0.896, 0.7082, 0.0655], ["O", 0.6976, 0.7722, 0.6541], ["O", 0.6917, 0.5407, 0.613], ["O", 0.6561, 0.3464, 0.9788], ["O", 0.5914, 0.202, 0.5165], ["P", 0.0351, 0.084, 0.966], ["O", 0.7299, 0.1804, 0.1639], ["O", 0.5662, 0.3202, 0.3149], ["O", 0.8376, 0.7014, 0.9456], ["O", 0.773, 0.1609, 0.8204], ["O", 0.2493, 0.1265, 0.1332], ["P", 0.7513, 0.5747, 0.4998], ["O", 0.2728, 0.3987, 0.2326], ["P", 0.5068, 0.1621, 0.6104], ["Ta", 0.6379, 0.2356, 0.8503], ["O", 0.8868, 0.6101, 0.1378], ["O", 0.9999, 0.1287, 0.8556], ["O", 0.4419, 0.4786, 0.3324], ["P", 0.9735, 0.8871, 0.0982], ["O", 0.0332, 0.9357, 0.1902], ["O", 0.8706, 0.555, 0.5341], ["O", 0.0941, 0.5791, 0.9878], ["O", 0.9185, 0.2547, 0.1992], ["O", 0.2386, 0.0468, 0.3313], ["O", 0.595, 0.0216, 0.1795], ["O", 0.5217, 0.2117, 0.1487], ["P", 0.1584, 0.1385, 0.6048], ["O", 0.7762, 0.2662, 0.3459], ["P", 0.2736, 0.1155, 0.0008], ["O", 0.5551, 0.8478, 0.791], ["O", 0.3664, 0.0509, 0.9791], ["O", 0.1672, 0.5763, 0.7805], ["O", 0.8413, 0.9841, 0.7103], ["O", 0.5196, 0.791, 0.5272], ["O", 0.332, 0.6814, 0.6041], ["O", 0.4752, 0.8444, 0.2284], ["O", 0.3292, 0.3871, 0.7632], ["O", 0.7702, 0.3936, 0.1701], ["O", 0.98, 0.5072, 0.7026], ["P", 0.2528, 0.1524, 0.2597], ["P", 0.7892, 0.0021, 0.5955], ["P", 0.6053, 0.7553, 0.744], ["O", 0.1466, 0.4126, 0.6439], ["O", 0.9586, 0.9749, 0.9948], ["O", 0.0956, 0.4109, 0.854], ["O", 0.627, 0.1282, 0.9931], ["O", 0.3134, 0.8623, 0.4694], ["O", 0.6624, 0.9739, 0.5845], ["O", 0.3381, 0.44, 0.5148], ["P", 0.1527, 0.3579, 0.2506], ["P", 0.5333, 0.9393, 0.2773], ["O", 0.2105, 0.0361, 0.5645], ["O", 0.0139, 0.7795, 0.039], ["P", 0.9864, 0.2857, 0.0871], ["O", 0.7329, 0.6956, 0.4559], ["Ta", 0.3771, 0.3613, 0.9186], ["O", 0.2732, 0.4856, 0.946], ["O", 0.8277, 0.921, 0.5067], ["O", 0.2163, 0.187, 0.7104], ["O", 0.6952, 0.551, 0.9967], ["O", 0.0258, 0.1616, 0.0642]]}, "run_times": ["r²SCAN and HSE06 on the channel's crystal in our DFT code (8 atoms): 9 s on 16 vCPUs (AMD EPYC).", "melt, quench and vibrations of the glass with PET-MAD, 6 runs (105 atoms): 1,469 to 3,062 s each on 4 vCPUs (AMD EPYC, Intel Xeon).", "r²SCAN relaxation of the glass in our DFT code, 6 runs (105 atoms): 200 to 850 s each on 16 vCPUs (AMD EPYC, Intel Xeon).", "levels of the glass in our DFT code, once with HSE06 and twice with dielectric-dependent PBE0, 6 runs (105 atoms): 244 to 574 s each on 16 vCPUs (AMD EPYC, Intel Xeon).", "melt and quench of the insulator on the channel with PET-MAD, 10 runs (234 atoms): 765 to 1,192 s each on 16 vCPUs (AMD EPYC).", "r²SCAN relaxation of the stack in our DFT code, 10 runs (234 atoms): 120 to 383 s each on 16 vCPUs (AMD EPYC, Intel Xeon)."]}